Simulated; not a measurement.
{"fragment": "Si3H8", "formula": "Si3H8", "covered_by": "Co*, 24 in the cell, or 20.5 a nm²", "face": "CoSi(100)", "about": "Part of a network of reactions for the thermal atomic layer deposition of CoSi on itself. The slab was cut from the crystal at rev-vdW-DF2's lattice (a = 4.419 Å), and is 7.5 Å thick, with its lowest 50% of atoms held and Co and Si outermost. In rev-vdW-DF2 it had the lowest surface energy, by only 1 to 3%, of 29 endings of 6 low-index faces that aren't polar, each in its smallest cell, at chemical potentials midway between those of the film's equilibria with its two neighbouring solids. In rev-vdW-DF2's tests of this slab with Cl, CO and an adatom, a finer k-mesh than the energies' moved an energy of adsorption by up to 0.008 eV (0.5%), a wider cell (where the site was the same) by 0.005 eV (0.3%), and more held layers by 0.01 eV (0.7%), where the percentages are of those energies' mean size. The clean slab has no moment in rev-vdW-DF2, but r²SCAN+rVV10 has a magnetic state that is 20 meV an atom lower, which isn't used.", "method": "Plane-wave PAW DFT in our DFT code. rev-vdW-DF2 made the structures and vibrations, from starts that learned potentials proposed, and r²SCAN+rVV10, optB88-vdW and RPBE are single points on those structures. optB88-vdW is close kin to rev-vdW-DF2, so their agreement shows little. RPBE has no dispersion, so it binds large fragments too weakly, to the slab and to each other. A star marks what is adsorbed. Energies are electronic, with no zero-point energy unless they say so. PET-MAD ran with D3 dispersion. The slab is Co48Si48, with its lowest 48 atoms held, in a cell of 1.17 nm² by 27.5 Å, with a dipole correction. Its k-mesh is 2×2 shifted for structures and 3×3 for energies, which are extrapolated from a Gaussian smearing of 0.2 eV. Each energy had a search for lower electronic states. rev-vdW-DF2's also tested for a magnet, and the other methods have spin only where it found one. In a bond or a structure the slab's atoms are marked (s) and the layer's (l), and z is from the slab's highest atom under the layer alone. Atoms count as bonded within 1.22 times the sum of their covalent radii plus 0.1 Å, and hollows of different stacking aren't told apart. The layer serves as the surface. Its atoms stay near their places in the lowest arrangement found in which all touch the slab, and none of the slab's moves by over about 1.8 Å. Each energy is taken against that layer alone. Whatever the equation names is added to the whole layer. Whether such a layer would form, or last at a process's temperature, isn't tested here.", "the_layer_alone_in_rev-vdW-DF2": {"copies_by_their_bonds": {"Co to 1 Co and 1 Si": 12, "Co to 2 Co and 3 Si": 6, "Co to 3 Co and 2 Si": 6}, "contacts_of_bonding_length_between_copies": {"Co–Co": 72}}, "known_errors": ["Against 9 binding energies of H, O and small molecules on Ru, Rh and Ir, derived from measurements, the mean absolute error was 0.33 eV (29% of the mean size) in rev-vdW-DF2, 0.49 (43%) in r²SCAN+rVV10, 0.33 (29%) in optB88-vdW and 0.29 (25%) in RPBE. In rev-vdW-DF2, all of them were too strong. RPBE's error is mostly that of NH₃ and two alkanes, which it binds too weakly or not at all. In rev-vdW-DF2, 7 differences between them of over 0.2 eV (0.61 on average) were 25% off, and 100% had the right sign. So rev-vdW-DF2 missed our pass mark (0.2 eV and 25%, with differences under 50% off and 85% right in sign). Trends between faces are barely tested. No measured case had a halogen, a precursor or a large ligand, or was on Mo or a compound.", "That check is of clean faces. Among spectators only two values were checked, water's binding among O on Ru and CO's barrier to burning among O on Rh (with 0.44 of a layer, against the measured 0.5), and the mean absolute error was 0.18 eV (20% of the mean size) in rev-vdW-DF2, 0.33 (37%) in r²SCAN+rVV10, 0.18 (21%) in optB88-vdW and 0.27 (30%) in RPBE. These are too few for a pass.", "A lower arrangement may exist. A fragment that is no step's reactant has seldom had such a start.", "Of 161 random states and tops on covered faces, a search twice as long from another seed found one lower by over 0.1 eV for 29 (18%), by 1.12 eV at most, and only a higher one for 25. It found one for 1 of the 2 that had none.", "In 14 random cases with no spin in the narrower cells, VASP's r²SCAN+rVV10 gave the saddles' heights over their two ends within 0.008 eV of this program's on average (1.0% of their mean size), and 0.04 eV at worst."], "search": "The learned potential PET-MAD relaxed 112 starts. The starts brought the free molecule down onto the layer, so a lower form may lie behind a barrier. Another learned potential relaxed the lowest again, with more starts. DFT relaxed 2 of the proposed structures.", "outcome": "No minimum was found in which it and the layer both stay whole. In rev-vdW-DF2 the lowest of the starts that broke gave cyclo[SiH2SiHSiH]* + 4 H*.", "run_times": ["a search for a fragment's layers with the learned potential PET-MAD (124 atoms): 4,373 s on 16 vCPUs (AMD EPYC).", "anneals by molecular dynamics, and relaxations with a learned potential, and not DFT (120 atoms): 119 s on one shared H100.", "relaxations with a learned potential, and not DFT, 2 runs (120 to 131 atoms): 2 to 40 s each on one shared H100.", "rev-vdW-DF2 relaxation of a slab in our DFT code, 6 runs (120 to 131 atoms): 285 to 1,036 s each on 16 vCPUs (AMD EPYC, Intel Xeon).", "rev-vdW-DF2 single point on a slab in our DFT code, with a search for lower electronic states, 2 runs (120 atoms): 258 to 279 s each on 32 vCPUs (AMD EPYC).", "a search for a fragment's poses with the learned potential PET-MAD (131 atoms): 1,412 s on 16 vCPUs (Intel Xeon).", "r²SCAN+rVV10 single point on a slab in our DFT code, with a search for lower electronic states (120 atoms): 289 s on 16 vCPUs (AMD EPYC).", "rev-vdW-DF2 single point on a slab in our DFT code, with a search for lower electronic states, 2 runs (120 atoms): 103 to 682 s each on 16 vCPUs (AMD EPYC, Intel Xeon).", "optB88-vdW single point on a slab in our DFT code, with a search for lower electronic states (120 atoms): 281 s on 32 vCPUs (AMD EPYC).", "RPBE single point on a slab in our DFT code, with a search for lower electronic states (120 atoms): 314 s on 32 vCPUs (AMD EPYC)."]}